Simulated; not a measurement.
{"formula": "K3Sr(CO3)(PO4)", "space_group": "P2_1/m", "property": "spin–orbit splittings at the band edges", "method": {"name": "r²SCAN with spin–orbit coupling", "program": "dft", "known_error": "In our tests on 11 semiconductors with no atom heavier than tellurium, r²SCAN's split-off energies were typically 5% under the measured ones (in Carrier and Wei, arXiv:cond-mat/0403409), while its gaps are usually too narrow, and its spin splittings have had only one test against measurement (Sakano et al., arXiv:1205.3005)."}, "notes": ["The bands, and so the gap, were made self-consistent with spin–orbit coupling, with no atom moved.", "The crystal has an inversion, which with time reversal keeps every level twofold, so no band's spins are split.", "Coordinates of k are in the reciprocal axes of the conventional cell.", "The remaining notes are on the crystal's structure and ground state.", "The gap in r²SCAN is typically 20 to 30% too narrow, by our tests."], "values": {"r²SCAN_gap_without_the_coupling_eV": 4.77, "r²SCAN_gap_with_the_coupling_eV": 4.77, "valence_top_at": "zone-boundary point k = (0, 0, 0.5)", "conduction_bottom_at": "Γ", "valence_spin_splitting_meV": 0, "valence_spin_splitting_coefficient_α_eV_Å": 0, "conduction_spin_splitting_meV": 0, "conduction_spin_splitting_coefficient_α_eV_Å": 0}, "structure": {"cell": {"a": 5.603, "b": 7.459, "c": 9.993, "beta": 91.01}, "sites": [["K", "2e", 0.2426, 0.25, 0.4178], ["K", "4f", 0.2531, 0.5027, 0.7495], ["Sr", "2e", 0.7745, 0.25, 0.8778], ["C", "2e", 0.7489, 0.25, 0.5748], ["P", "2e", 0.2994, 0.25, 0.0906], ["O", "2e", 0.2083, 0.25, 0.9431], ["O", "2e", 0.5551, 0.25, 0.6436], ["O", "2e", 0.5757, 0.25, 0.0905], ["O", "2e", 0.7383, 0.25, 0.4461], ["O", "2e", 0.9536, 0.25, 0.6368], ["O", "4f", 0.2128, 0.0812, 0.1657]], "relaxed_in": "r²SCAN", "starting_structure": "a calculated one from the Materials Project"}, "ground_state": {"method": "r²SCAN", "program": "dft", "energy_above_hull_meV_per_atom": 28, "magnetic_order": "none"}, "notes_on_the_results": {"notes": ["Without the coupling, neither edge is a threefold level that lies clear of the other bands, so no split-off energy is given."]}, "run_times": {"this_property": ["r²SCAN+SOC single point with band energies (26 atoms, 24 k-points, with a search for the band edges over many further k-points): 30 s on 16 vCPUs (Intel Xeon)."]}}